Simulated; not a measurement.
{"formula": "Y3IrGa3Sn2", "space_group": "P-62m", "property": "optical response and colour of a metal", "method": {"name": "r²SCAN", "program": "dft", "known_error": "In our tests on 21 metals, its reflectance near 633 nm missed the measured one by 4 percentage points in the median, but by 19 to 28 in copper, TiN and AuAl₂, and in an earlier test by 38 in VN."}, "notes": ["The spectrum is that of independent particles, without local fields or spin–orbit coupling. The free electrons' damping isn't calculated, but taken as 0.1 eV. The transitions between bands are smeared by 0.1 eV, and their lifetimes, which would smooth peaks and dips, are left out.", "A reflectance is a flat surface's at normal incidence, and the colour is that of its mirror reflection in daylight. They and ε are means over polarisations. The film is free-standing and has that mean ε, and the sunlight is AM1.5G. The sphere is far smaller than the wavelength, and a value for a range is a mean over photon energy. The dip is the lowest clear local minimum from 390 to 750 nm, and its place is only rough.", "The lowest plasmon is taken as the first energy at which ε₁ rises through zero with an ε₂ under 2, or under 5 if that zero is sharp. The strongest peak of energy loss can lie far higher. Over 8 eV ε₁ often grazes zero, so the plasmon can be many eV wide, and another zero could have counted. Its energy hasn't been tested against measurement."], "structure": {"cell": {"a": 7.254, "c": 4.303}, "sites": [["Y", "3f", 0.3911, 0, 0], ["Ir", "1a", 0, 0, 0], ["Ga", "3g", 0.7796, 0, 0.5], ["Sn", "2d", "1/3", "2/3", 0.5]], "relaxed_in": "r²SCAN", "starting_structure": "a calculated one from the Alexandria database"}, "values": {"unscreened_plasma_energy_of_free_electrons_eV": 3.1, "least_unscreened_plasma_energy_over_polarisations_eV": 3.01, "polarisation_of_plasmon_and_onset": "none, as they are those of the mean ε", "lowest_plasmon_eV": 14.43, "interband_onset_eV": null, "reflectance_percent": {"450 nm": 52, "550 nm": 53, "633 nm": 53, "650 nm": 54}, "permittivity_at_633_nm": {"ε1": 8.9, "ε2": 23}, "dip_in_reflectance": {"wavelength_nm": 420, "reflectance_percent": 49}, "interband_ε2": {"0.5 eV": 14, "0.75 eV": 7.6, "1 eV": 9.3, "1.25 eV": 13, "1.5 eV": 20, "2 eV": 23, "3 eV": 18, "5 eV": 7.9}, "colour_CIELAB": {"L*": 78, "a*": -2, "b*": 1, "C*": 2}, "sunlight_absorbed_by_an_opaque_piece_percent": 49, "daylight_through_a_10_nm_film_percent": 18, "width_of_hyperbolic_range_eV": 0.0, "absorption_of_a_small_sphere_in_water_um2_per_um3": {"400 to 700 nm": 10, "700 to 1350 nm": 2.5}, "mean_interband_ε2_from_800_to_2500_nm": 12}, "ground_state": {"method": "r²SCAN", "program": "dft", "energy_above_hull_meV_per_atom": 27, "magnetic_order": "none"}, "notes_on_the_results": {"notes": ["The free electrons' plasma energy is 3.10 eV (3.0 across c and 3.3 along c). The mean ε₁ first rises through zero at 0.66 eV, but with an ε₂ of 11 that is too damped to count as a plasmon. The lowest zero that is sharp, or has little loss, is the plasmon at 14.43 eV.", "Up to 8 eV, the mean ε₂ of the transitions between bands has a local peak of 32 at 1.7 eV. It is already over 1 at 0.3 eV, the lowest energy that is looked at, so no onset is given. A clear window, in which it stays under 1 just above the plasmon, is looked for only where the plasmon lies under 5 eV.", "At 633 nm, depending on the polarisation, it reflects 51% across c and 56% along c, a contrast of 5 points.", "Between 0.5 and 5 eV, a small sphere of it in water absorbs with its most prominent peak at 0.64 eV, where its cross-section for each volume is 6.4 μm² per μm³ and ε is −2.2 + 6.6i. By 5 eV that cross-section has risen further, to 66. The sphere's plasmon needs ε₁ near −3.5 and a small ε₂.", "From 3.11 eV to 3.70 eV, ε₁ is negative for one polarisation and positive for another, and that is the widest of several such stretches. But to count as hyperbolic it has to be larger in size than ε₂ in both, and no such range is 0.05 eV wide. Within that stretch it comes nearest at 3.57 eV, where ε is −1.8 + 19i across c and 1.7 + 18i along c."]}, "run_times": {"this_property": ["r²SCAN single point with independent-particle optics (9 atoms, 360 k-points, 137 bands, k·p interpolation between the k-points): 76 s on 4 vCPUs (AMD EPYC)."]}}